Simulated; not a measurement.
{"formula": "Zr2Sb", "space_group": "C2/m", "property": "orbital make-up of the electronic states", "method": {"name": "r²SCAN, with Löwdin's projections of the states", "program": "our DFT code", "known_error": "In our tests on 61 crystals, our DFT code and VASP agreed within 0.05 eV on a centre and 1 point on a share nine times in ten, but another choice of orbitals often changes a share by 10 to 60% of itself, and typically moves a centre by 0.1 eV, or by 0.3 for an early metal's d and 0.7 for a metal's p."}, "notes": ["Our DFT code projects the states on free atoms' orbitals, made orthogonal by Löwdin's method, and our own script averages over energy, so counts and shares are approximate.", "A shell's centre is the mean energy of the middle 80% of its filled states, over all its element's atoms, and its marks are the means around their 10% and 90% points. Its count includes its share of the bonds, so a formally empty shell has one too.", "Energies are from the Fermi level, and states are counted down to −17 eV. A shell may have gaps between its marks, so its centre is a mean and needn't be a level. Weight in a distant band can pull a mark far out, and the centre too.", "Densities of states are of both spins, and are converged to about 5%, except beside narrow peaks and in dips. Those at the Fermi level are averaged over about 0.1 eV, so beside a steep edge they take in its tail.", "The rest of the states lies in shells that aren't named, such as most elements' outer s, or in no orbital, as between the atoms. Most metals' empty p shells aren't projected on, so their neighbours' counts and shares take in part of that weight.", "These states are calculated without spin–orbit coupling, which would split Sb 5p."], "caution": "The crystal's structure or ground state is in some doubt; see the notes after the results.", "values": {"filled_shells": {"Zr 4d": {"electrons_per_atom": 3.2, "centre_eV": -1.85, "lower_mark_eV": -5.2, "upper_mark_eV": -0.4}, "Sb 5s": {"electrons_per_atom": 1.4, "centre_eV": -10.39, "lower_mark_eV": -10.9, "upper_mark_eV": -9.2}, "Sb 5p": {"electrons_per_atom": 3.6, "centre_eV": -3.8, "lower_mark_eV": -5.1, "upper_mark_eV": -2.3}}, "states_at_the_fermi_level_per_eV_per_atom": 0.52, "mean_states_per_eV_per_atom_in_ranges_from_the_fermi_level": {"−1.5 to 0 eV": 0.9, "−0.3 to 0 eV": 0.65, "0 to 0.3 eV": 0.58, "0 to 1.5 eV": 0.68}, "shares_at_the_fermi_level_percent": {"Zr 4d": 90, "Sb 5p": 4, "the rest": 5}, "states_at_the_fermi_level_per_eV_per_atom_of_its_element": {"Zr 4d": 0.71, "Sb 5s": 0.007, "Sb 5p": 0.062}}, "structure": {"cell": {"a": 5.789, "b": 5.786, "c": 8.12, "beta": 90.73}, "sites": [["Zr", "4g", 0, 0.2496, 0], ["Zr", "4i", 0.2419, 0, 0.6337], ["Sb", "4i", 0.2549, 0, 0.2713]], "relaxed_in": "r²SCAN", "starting_structure": "a calculated one from the Alexandria database"}, "ground_state": {"method": "r²SCAN", "program": "our DFT code", "energy_above_hull_meV_per_atom": 13, "magnetic_order": "none"}, "notes_on_the_results": {"notes": ["Within 1.5 eV of the Fermi level the density of states, per eV and atom and averaged over about 0.1 eV, is highest (1.85) at −1.45 eV. It stays above half of that from −1.63 to −1.23 eV, which reaches beyond those 1.5 eV. Within 1.5 eV of the Fermi level it is lowest (0.49) at −0.05 eV.", "The remaining notes are on the crystal's structure and ground state.", "The crystal lies 13 meV per atom above another structure of this formula, one from the Materials Project in space group I4/mmm."]}, "run_times": {"this_property": ["Our DFT code, r²SCAN single point with density of states (6 atoms, 405 k-points, 2,048-point k-mesh for the density of states): 44 s on 16 vCPUs (Intel Xeon)."]}}